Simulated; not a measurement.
{"formula": "AgHgVO4", "space_group": "C2", "property": "phonon spectrum", "method": {"name": "harmonic phonons by finite displacements in r²SCAN", "program": "Our DFT code for the forces and phonopy 4.13 for the interpolation, with our own scripts for the force constants and sums", "known_error": "In our tests of r²SCAN, 11 of 136 crystals with a measured structure had an imaginary mode, and in 7 crystals whose lowest mode was at 20i to 73i cm⁻¹, VASP's lay within 9 cm⁻¹ of it."}, "notes": ["The LO–TO splitting is from Born charges and ε∞ found by perturbation theory in our DFT code with r²SCAN.", "The optical frequencies at Γ are without the shift of the longitudinal modes.", "The zone's boundary is listed only where a wave doubles the cell.", "A negative frequency is an imaginary one.", "Wavevectors q are in the reciprocal axes of the conventional cell.", "The values leave out spin–orbit coupling.", "The remaining notes are on the crystal's structure and ground state.", "A real form can lie above another if it is made at high pressure or temperature. DFT can also misrank two forms, as r²SCAN puts rutile above anatase, and hcp Co above bcc.", "r²SCAN puts Cu's and Ag's filled d levels too high, so such a compound's gap is typically 0.8 to 1.5 eV too narrow, and can close."], "caution": "Some of these results are doubtful; see the notes after them.", "values": {"has_imaginary_modes": true, "most_imaginary_frequency_cm-1": -15, "most_imaginary_at": "q = (1/3, 0, 1/6)", "highest_frequency_cm-1": 891, "optical_frequencies_at_gamma_cm-1": [-12, 38, 50, 50, 60, 68, 69, 78, 84, 98, 110, 118, 127, 147, 150, 169, 207, 210, 219, 232, 270, 285, 290, 320, 330, 331, 357, 379, 382, 411, 447, 680, 694, 744, 756, 796, 853, 860, 862], "highest_longitudinal_frequency_at_gamma_cm-1": 889, "frequencies_at_zone_boundary_cm-1": {"q = (1, 0, 0)": [15, 32, 33, 42, 47, 47, 48, 57, 63, 70, 75, 96, 102, 115, 115, 126, 154, 162, 183, 208, 215, 228, 229, 267, 284, 290, 304, 323, 338, 356, 383, 389, 423, 447, 714, 723, 749, 781, 811, 841, 850, 888], "q = (0, 0, 1/2)": [20, 26, 34, 37, 50, 50, 69, 73, 75, 82, 82, 92, 100, 106, 113, 129, 131, 141, 181, 183, 203, 224, 228, 276, 283, 289, 316, 336, 337, 357, 385, 394, 401, 449, 679, 703, 741, 755, 854, 859, 869, 881], "q = (1, 0, 1/2)": [32, 40, 41, 48, 58, 60, 63, 68, 73, 81, 94, 102, 105, 117, 122, 126, 135, 143, 159, 179, 204, 206, 243, 279, 281, 303, 315, 322, 338, 355, 381, 389, 408, 463, 716, 725, 743, 757, 823, 830, 869, 891], "q = (1/2, 1/2, 0)": [33, 34, 38, 43, 45, 54, 62, 66, 71, 75, 78, 87, 100, 103, 129, 134, 152, 154, 186, 194, 201, 211, 224, 275, 286, 294, 312, 332, 347, 357, 379, 381, 412, 455, 692, 721, 769, 806, 811, 848, 854, 885], "q = (1/2, 1/2, 1/2)": [41, 42, 50, 51, 53, 57, 59, 66, 78, 80, 83, 98, 103, 105, 121, 129, 136, 154, 164, 170, 201, 208, 227, 261, 295, 306, 317, 330, 358, 368, 372, 377, 416, 448, 693, 717, 773, 788, 831, 840, 859, 884]}, "dispersion_cm-1": {"(ζ, 0, 0)": {"ζ = 0": [0, 0, 0, 8, 38, 50, 53, 61, 68, 69, 78, 84, 100, 110, 127, 129, 150, 153, 175, 207, 216, 219, 236, 270, 285, 292, 321, 331, 332, 357, 379, 383, 411, 455, 680, 736, 756, 787, 801, 853, 862, 880], "ζ = 1/4*": [-11, 15, 17, 31, 39, 49, 52, 61, 68, 71, 75, 87, 96, 115, 123, 129, 146, 159, 175, 201, 211, 223, 236, 275, 284, 294, 319, 328, 335, 355, 380, 385, 409, 456, 683, 733, 759, 786, 801, 852, 859, 882], "ζ = 1/2*": [-3, 25, 26, 39, 45, 47, 55, 62, 67, 71, 75, 90, 96, 115, 122, 128, 145, 158, 184, 195, 208, 227, 237, 277, 282, 296, 313, 323, 337, 354, 382, 388, 409, 455, 693, 727, 761, 783, 804, 849, 854, 885], "ζ = 1": [15, 32, 33, 42, 47, 47, 48, 57, 63, 70, 75, 96, 102, 115, 115, 126, 154, 162, 183, 208, 215, 228, 229, 267, 284, 290, 304, 323, 338, 356, 383, 389, 423, 447, 714, 723, 749, 781, 811, 841, 850, 888]}, "(0, ζ, 0)": {"ζ = 0": [-12, 0, 0, 0, 39, 50, 51, 60, 68, 69, 78, 84, 98, 118, 125, 144, 147, 165, 169, 210, 214, 221, 232, 270, 290, 290, 320, 330, 331, 357, 382, 383, 412, 447, 693, 694, 744, 796, 823, 858, 860, 886], "ζ = 1/6*": [-16, 5, 20, 34, 39, 49, 50, 62, 69, 69, 80, 81, 97, 120, 125, 143, 143, 164, 173, 210, 213, 219, 224, 270, 289, 291, 325, 329, 335, 355, 378, 385, 413, 447, 694, 697, 749, 797, 821, 857, 859, 886], "ζ = 1/2*": [23, 32, 38, 42, 47, 52, 61, 62, 68, 70, 85, 87, 91, 121, 126, 136, 146, 156, 177, 205, 207, 215, 221, 268, 285, 297, 317, 321, 350, 357, 373, 385, 424, 448, 704, 711, 768, 806, 808, 850, 854, 886], "ζ = 1": [15, 32, 33, 42, 47, 47, 48, 57, 63, 70, 75, 96, 102, 115, 115, 126, 154, 162, 183, 208, 215, 228, 229, 267, 284, 290, 304, 323, 338, 356, 383, 389, 423, 447, 714, 723, 749, 781, 811, 841, 850, 888]}, "(0, 0, ζ)": {"ζ = 0": [-12, 0, 0, 0, 38, 50, 50, 60, 68, 69, 79, 84, 98, 110, 127, 131, 148, 150, 170, 207, 218, 219, 236, 270, 285, 290, 321, 331, 331, 357, 379, 383, 411, 449, 680, 698, 746, 756, 853, 859, 862, 887], "ζ = 1/8*": [-14, 8, 12, 24, 42, 48, 51, 64, 68, 70, 78, 85, 99, 110, 127, 130, 144, 150, 173, 203, 213, 222, 234, 272, 283, 292, 320, 331, 332, 357, 380, 385, 410, 449, 680, 699, 745, 756, 853, 859, 863, 886], "ζ = 1/4*": [-9, 18, 23, 41, 44, 51, 56, 65, 72, 75, 76, 85, 99, 110, 125, 128, 136, 150, 178, 194, 208, 223, 231, 274, 281, 293, 318, 332, 334, 357, 382, 388, 407, 449, 680, 700, 744, 756, 853, 859, 865, 885], "ζ = 1/2": [20, 26, 34, 37, 50, 50, 69, 73, 75, 82, 82, 92, 100, 106, 113, 129, 131, 141, 181, 183, 203, 224, 228, 276, 283, 289, 316, 336, 337, 357, 385, 394, 401, 449, 679, 703, 741, 755, 854, 859, 869, 881]}}, "density_of_states": {"bin_width_cm-1": 50, "percent_of_modes": [11, 19, 11, 7, 7, 6, 8, 8, 3, 1, 0, 0, 0, 2, 4, 4, 4, 5], "percent_imaginary": 0.1}, "mean_frequency_cm-1": null, "zero_point_energy_meV_per_atom": null, "vibrational_entropy_J_per_K_mol_atoms": null, "isochoric_heat_capacity_J_per_K_mol_atoms": null}, "structure": {"cell": {"a": 10.321, "b": 5.438, "c": 7.158, "beta": 98.43}, "sites": [["Ag", "4c", 0.1331, 0, 0.2173], ["Hg", "2a", 0, 0.5253, 0], ["Hg", "2b", 0, 0.4858, 0.5], ["V", "4c", 0.187, 0.9894, 0.7283], ["O", "4c", 0.1355, 0.1364, 0.5239], ["O", "4c", 0.117, 0.1157, 0.9029], ["O", "4c", 0.1379, 0.5419, 0.2328], ["O", "4c", 0.1434, 0.6827, 0.7146]], "relaxed_in": "r²SCAN", "starting_structure": "a measured one from the Crystallography Open Database"}, "ground_state": {"method": "r²SCAN", "program": "our DFT code", "energy_above_hull_meV_per_atom": 28, "magnetic_order": "none"}, "notes_on_the_results": {"notes": ["The force constants are from frozen waves at 6 distinct wavevectors, on a superlattice that is at least 10 Å across. One more wave was calculated, where the interpolation was imaginary.", "There are imaginary modes at 2 of the 7 wavevectors that were calculated. The lowest calculated mode is 15i cm⁻¹ at q = (1/3, 0, 1/6). It has 39% of its kinetic energy on O, 26% on Ag, 20% on Hg and 15% on V. O moves furthest. So the crystal would probably distort at 0 K, unless zero-point motion prevents it. Heat can make such a structure stable, which harmonic phonons can't show.", "The sums over the modes don't count as values, since they need every mode to be real. With every imaginary mode, which is 0.1% of all, taken as a real one of the same size, the sums over the zone give a mean frequency of 301 cm⁻¹, a zero-point energy of 56.0 meV per atom, and at 298 K an entropy of 29.9 and a heat capacity of 20.0 J/(K·mol of atoms). The lowest gap in the spectrum runs from 243 to 261 cm⁻¹.", "The dispersion's lines are in the reciprocal axes of the conventional cell, and run from Γ up to the wave that doubles the primitive cell. A point with * is interpolated, which is least sure for the lowest branches, and can make a real mode imaginary. At ζ = 0 the longitudinal modes have their shift for that direction. A mode with * that lies below the lowest calculated one may be the interpolation's own error. Here the interpolation may well make the lowest modes too soft.", "The remaining notes are on the crystal's structure and ground state.", "The crystal lies 28 meV per atom above another structure of this formula, one from our own calculations in space group P-1."]}, "run_times": {"this_property": ["Our DFT code, r²SCAN single point, 2 runs (14 atoms, 144 k-points): 19 to 44 s each on 4 vCPUs.", "Our DFT code, r²SCAN single point, 214 runs: from 8 s (14 atoms, 144 k-points) to 4.8 min (84 atoms, 24 k-points) on 16 vCPUs, summing to 2.9 h.", "Our DFT code, r²SCAN DFPT permittivity and Born charges with their ground state (14 atoms, 72 k-points, further k-points of its own for the field's response): 19 s on 16 vCPUs (Intel Xeon).", "phonopy, phonon spectrum and thermal properties from given force constants (14 atoms): 17 s on 4 vCPUs (Intel Xeon).", "phonopy, phonon density of states from given force constants (14 atoms): 7 s on 4 vCPUs (Intel Xeon).", "phonopy, phonon dispersion from given force constants (14 atoms): 1 s on 4 vCPUs (Intel Xeon).", "Together these used 47 vCPU-hours."]}}